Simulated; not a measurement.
{"material": "NbCrN on InP(001)", "family": "metallic compounds on III–V and II–VI semiconductors", "design": {"semiconductor": "InP", "face": "(001)", "contact": "NbCrN"}, "name": "NbCrN on InP(001)", "semiconductor": "InP", "semiconductor_face": "(001)", "contact": "NbCrN", "contact_structure": "relaxed from COD 1528599", "contact_space_group": "P4/nmm", "spin": "none, so any magnetic order is left out", "terminating_element": null, "segregated_element": null, "method": "Periodic cells of alternating semiconductor and contact, each with two interfaces and its own orientation of the contact, which takes the strain. The learned potential PET-MAD chose each cell's endings and arrangement. Our DFT code then relaxed all but the semiconductor's middle in r²SCAN (PAW, 480 eV). A barrier joins r²SCAN's Fermi level to the bulk's HSE06 band edges through the electrostatic potential in that middle, with spin–orbit coupling in the valence edge. It and the interface energy are means of the cell's two interfaces. The interface energy is against the bulk semiconductor and the strained contact, whose strain energy is the learned potential's, at the chemical potentials given, which are in the middle of any range that is left free, and against the pure element for any added atoms. That with no reservoir has each cell at the potentials that favour it least, of those that the two crystals allow. A relaxation has settled once its forces are under 0.12 eV/Å and the next step promises under 0.03 eV, or once they are under 0.35 eV/Å and two steps have gained under 0.03 eV.", "check_against_measurements": {"summary": "This method failed its comparison with measurements on such contacts. Against 47 published barriers of cleanly laid contacts on III–V crystals, nearly all pure metals and two on an antimony-covered face, it was 0.30 eV off (root mean square), and 0.19 eV too low on average. The difference between two contacts on one crystal was 0.22 eV off, which is worse than the 0.17 eV of predicting none, though the difference between two semiconductors under one metal did beat that. These compounds, the ordered alloys and interface energies are unchecked. So these values are this method's, and aren't known to be a real contact's.", "properties": {}}, "notes": ["every interface is clean and at 0 K; the search lets the outer 3 to 4 Å of each crystal mix, which for a reactive metal can take up most or all of the contact, as that may be only 11 Å thick", "the search is short and can miss the lowest arrangement, and the barriers have no image lowering or band bending", "the k-mesh is shifted to leave out the zone's centre, so states at a band's very edge aren't sampled; a negative barrier means that the Fermi level lies in the band, and its size is rough", "VASP supplied the band edges' small steps from the k-mesh to the true extrema, and the spin–orbit shift"], "caution": "Some of these results are doubtful; see the notes after them.", "electron_barrier_eV": 0.27, "hole_barrier_eV": 1.06, "hse06_band_gap_eV": 1.34, "interface_energy_J_per_m2": 0.27, "interface_energy_with_no_reservoir_J_per_m2": 2.13, "values_are": "means over the cells", "cells_without_a_result": 0, "barrier_standard_error_eV": 0.1, "barrier_standard_error_is": "from the 0.14 eV by which such a contact's cells usually scatter", "chemical_potentials_against_the_elements_eV": {"In": -0.38, "P": -0.38, "Nb": -0.89, "Cr": -0.89, "N": -0.89}, "cells": [{"contact_face": "(001)", "contact_strains_percent": [-1.9, -1.9], "area_angstrom2": 87.1, "formula": "Cr40In40N60Nb60P45", "electron_barrier_eV": 0.22, "hole_barrier_eV": 1.11, "interface_energy_J_per_m2": 0.32, "k_mesh": [4, 4, 1], "largest_force_eV_per_angstrom": 0.059, "relaxation_settled": true, "thickest_mixed_layer_angstrom": 0.0, "contact_atoms": 160, "contact_atoms_over_3.6_angstrom_from_the_semiconductors": 122, "structure_from_the_learned_potential": {"lattice_angstrom": [[4.174, 8.349, 0.0], [-8.349, 4.174, 0.0], [-1.247, -3.246, 45.707]], "species": ["Nb", "Nb", "Nb", "Nb", "Nb", "Nb", "Nb", "Nb", "Nb", "Nb", "N", "N", "N", "N", "N", "N", "N", "N", "N", "N", "N", "N", "N", "Nb", "N", "N", "Nb", "N", "N", "N", "N", "N", "Nb", "Nb", "Nb", "Nb", "Nb", "Nb", "Nb", "Nb", "P", "P", "P", "P", "P", "In", "In", "In", "In", "In", "P", "P", "P", "P", "P", "In", "In", "In", "In", "In", "P", "P", "P", "P", "P", "In", "In", "In", "In", "In", "P", "P", "P", "P", "P", "In", "In", "In", "In", "In", "P", "P", "P", "P", "P", "In", "In", "In", "In", "In", "P", "P", "P", "P", "P", "In", "In", "In", "In", "In", "P", "P", "P", "P", "P", "In", "In", "In", "In", "In", "P", "P", "P", "P", "P", "In", "In", "In", "In", "In", "P", "P", "P", "P", "P", "Nb", "Nb", "Nb", "Nb", "Nb", "Nb", "Nb", "Nb", "N", "N", "N", "N", "N", "Nb", "N", "N", "Nb", "N", "N", "N", "N", "N", "N", "N", "N", "N", "N", "N", "N", "N", "Nb", "Nb", "Nb", "Nb", "Nb", "Nb", "Nb", "Nb", "Nb", "Nb", "Cr", "Cr", "Cr", "Cr", "Cr", "Cr", "Cr", "Cr", "Cr", "Cr", "Cr", "Cr", "Cr", "Cr", "Cr", "Cr", "Cr", "Cr", "Cr", "Cr", "Nb", "Nb", "Nb", "Nb", "Nb", "Nb", "Nb", "Nb", "Nb", "Nb", "N", "N", "N", "N", "N", "N", "N", "N", "N", "N", "N", "N", "N", "N", "N", "N", "N", "N", "N", "N", "Nb", "Nb", "Nb", "Nb", "Nb", "Nb", "Nb", "Nb", "Nb", "Nb", "Cr", "Cr", "Cr", "Cr", "Cr", "Cr", "Cr", "Cr", "Cr", "Cr", "Cr", "Cr", "Cr", "Cr", "Cr", "Cr", "Cr", "Cr", "Cr", "Cr"], "cartesian_positions_angstrom": [[-3.852, 2.48, -16.766], [-0.451, 4.978, -16.752], [-3.398, 5.397, -16.742], [2.9, 7.462, -16.706], [-5.904, 8.71, -16.688], [-0.831, 2.021, -16.706], [-2.966, 8.279, -16.681], [-0.09, 7.857, -16.684], [-2.548, 11.252, -16.662], [-6.34, 5.789, -16.66], [-2.13, 3.699, -16.515], [-1.728, 6.615, -16.515], [-5.063, 4.151, -16.51], [0.787, 3.303, -16.492], [-7.977, 4.533, -16.487], [1.609, 9.139, -16.424], [1.217, 6.225, -16.428], [-4.659, 7.046, -16.416], [-4.212, 9.956, -16.388], [-1.319, 9.546, -16.391], [-3.846, 2.532, -14.565], [-0.492, 4.978, -14.514], [-3.363, 5.386, -14.486], [-2.13, 3.709, -14.438], [2.884, 7.489, -14.369], [-0.827, 2.018, -14.363], [1.588, 9.143, -14.32], [-2.501, 11.311, -14.304], [-0.134, 7.816, -14.252], [-5.918, 8.679, -14.225], [-6.379, 5.775, -14.235], [-2.924, 8.26, -14.177], [-4.638, 7.025, -14.132], [1.136, 6.193, -14.107], [-1.242, 9.563, -14.076], [-4.212, 10.009, -14.065], [-4.939, 4.132, -13.63], [-7.998, 4.531, -13.604], [0.656, 3.348, -13.589], [-1.736, 6.492, -13.502], [-4.393, 2.234, -11.901], [0.28, 5.442, -11.903], [-4.317, 6.002, -11.875], [-4.124, 10.868, -11.757], [0.121, 1.903, -11.632], [-2.052, 6.224, -10.5], [-2.171, 2.11, -10.444], [2.14, 6.294, -10.352], [-2.118, 10.476, -10.242], [-6.192, 6.24, -10.141], [-2.094, 4.192, -8.943], [-2.104, 8.287, -8.933], [1.999, 8.391, -8.911], [-6.194, 8.401, -8.831], [-6.244, 4.153, -8.713], [-0.05, 8.333, -7.396], [-4.117, 4.162, -7.345], [-4.132, 8.344, -7.355], [-0.07, 0.023, -7.383], [0.0, 4.185, -7.431], [-4.17, 2.06, -5.904], [-4.162, 6.257, -5.894], [-4.175, 10.448, -5.912], [-0.009, 2.113, -5.92], [-0.006, 6.253, -5.919], [2.087, 6.262, -4.428], [-2.087, 2.087, -4.428], [-2.087, 6.262, -4.428], [-2.087, 10.436, -4.428], [-6.262, 6.262, -4.428], [2.087, 8.349, -2.952], [-2.087, 4.174, -2.952], [-2.087, 8.349, -2.952], [-6.262, 4.174, -2.952], [2.087, 4.174, -2.952], [-4.174, 8.349, -1.476], [0.0, 0.0, -1.476], [0.0, 4.174, -1.476], [0.0, 8.349, -1.476], [-4.174, 4.174, -1.476], [-4.174, 10.436, 0.0], [0.0, 2.087, 0.0], [0.0, 6.262, 0.0], [-4.174, 2.087, 0.0], [-4.174, 6.262, 0.0], [-2.087, 6.262, 1.476], [-2.087, 10.436, 1.476], [-6.262, 6.262, 1.476], [2.087, 6.262, 1.476], [-2.087, 2.087, 1.476], [-2.087, 8.349, 2.952], [-6.262, 4.174, 2.952], [2.087, 4.174, 2.952], [2.087, 8.349, 2.952], [-2.087, 4.174, 2.952], [0.0, 4.174, 4.428], [0.0, 8.349, 4.428], [-4.174, 4.174, 4.428], [-4.174, 8.349, 4.428], [0.0, 0.0, 4.428], [-0.026, 6.257, 5.904], [-4.164, 2.089, 5.912], [-4.184, 6.268, 5.919], [-4.179, 10.423, 5.894], [0.027, 2.097, 5.921], [-6.252, 6.26, 7.433], [2.074, 6.203, 7.345], [-2.066, 2.16, 7.381], [-2.105, 6.314, 7.394], [-2.094, 10.397, 7.356], [2.068, 8.334, 8.707], [-6.207, 4.107, 8.835], [-2.044, 4.266, 8.91], [-2.148, 8.366, 8.932], [-6.244, 8.354, 8.944], [-4.198, 12.45, 10.138], [0.044, 8.374, 10.237], [-4.139, 4.12, 10.357], [0.022, 4.254, 10.443], [-4.209, 8.311, 10.496], [-0.189, 1.963, 11.632], [-3.738, 2.032, 11.755], [-4.445, 10.576, 11.87], [0.15, 6.482, 11.897], [-5.007, 5.98, 11.904], [-3.944, 7.98, 13.495], [-7.094, 5.595, 13.584], [-1.735, 1.726, 13.599], [2.046, 7.017, 13.622], [-0.872, 7.496, 14.068], [-0.431, 10.465, 14.061], [-4.245, 5.11, 14.105], [-3.415, 10.888, 14.127], [-2.174, 9.175, 14.165], [-5.935, 3.821, 14.217], [3.688, 8.456, 14.223], [-2.618, 6.384, 14.239], [0.869, 8.754, 14.294], [-1.298, 4.66, 14.338], [-0.073, 2.905, 14.36], [-2.952, 3.369, 14.364], [1.621, 4.206, 14.429], [-5.052, 9.613, 14.478], [-5.458, 6.742, 14.513], [0.441, 5.92, 14.556], [-0.89, 7.572, 16.386], [-0.48, 10.465, 16.381], [-3.39, 10.912, 16.408], [-4.212, 5.036, 16.424], [-1.297, 4.644, 16.425], [-1.728, 1.707, 16.48], [-7.132, 5.467, 16.488], [2.065, 7.143, 16.5], [-3.821, 7.982, 16.512], [1.611, 4.209, 16.506], [3.702, 8.419, 16.66], [0.815, 8.8, 16.662], [-2.581, 6.345, 16.684], [-2.157, 9.219, 16.68], [-0.065, 2.907, 16.707], [-5.902, 3.809, 16.688], [-2.976, 3.352, 16.708], [-5.041, 9.652, 16.739], [-5.459, 6.706, 16.753], [0.394, 5.933, 16.765], [-4.218, 5.047, 18.476], [-0.468, 10.475, 18.444], [-0.882, 7.572, 18.461], [-1.307, 4.643, 18.458], [-7.146, 5.463, 18.51], [-3.381, 10.906, 18.467], [-3.796, 7.979, 18.527], [-1.719, 1.713, 18.506], [2.049, 7.156, 18.517], [1.62, 4.219, 18.507], [-2.969, 3.388, 19.748], [0.785, 8.816, 19.753], [0.366, 5.89, 19.763], [-0.048, 2.971, 19.764], [-5.889, 3.794, 19.752], [-2.127, 9.233, 19.749], [-2.546, 6.306, 19.754], [3.716, 8.395, 19.762], [-5.051, 9.651, 19.772], [-5.472, 6.721, 19.773], [-4.221, 5.053, 21.503], [-0.465, 10.482, 21.495], [-0.881, 7.558, 21.5], [-1.299, 4.638, 21.502], [-7.142, 5.472, 21.51], [-3.384, 10.898, 21.506], [-3.803, 7.976, 21.51], [-1.718, 1.718, 21.506], [2.04, 7.14, 21.51], [1.622, 4.219, 21.514], [-2.97, 3.384, 21.817], [0.788, 8.811, 21.818], [0.37, 5.889, 21.827], [-0.047, 2.966, 21.827], [-5.89, 3.801, 21.82], [-2.133, 9.227, 21.817], [-2.552, 6.306, 21.821], [3.711, 8.394, 21.826], [-5.055, 9.645, 21.832], [-5.472, 6.722, 21.834], [-4.221, 5.056, 23.883], [-0.465, 10.484, 23.867], [-0.883, 7.56, 23.875], [-1.3, 4.638, 23.881], [-7.143, 5.474, 23.883], [-3.387, 10.9, 23.876], [-3.804, 7.978, 23.882], [-1.717, 1.717, 23.872], [2.039, 7.142, 23.877], [1.622, 4.22, 23.887], [-2.97, 3.387, 24.195], [0.786, 8.812, 24.191], [0.368, 5.891, 24.204], [-0.046, 2.97, 24.203], [-5.89, 3.806, 24.198], [-2.133, 9.23, 24.194], [-2.551, 6.309, 24.203], [3.71, 8.397, 24.195], [-5.059, 9.647, 24.2], [-5.473, 6.725, 24.209], [-4.223, 5.063, 25.953], [-0.468, 10.488, 25.929], [-0.882, 7.556, 25.94], [-1.296, 4.644, 25.948], [-7.133, 5.477, 25.952], [-3.386, 10.907, 25.941], [-3.806, 7.975, 25.949], [-1.711, 1.719, 25.931], [2.039, 7.142, 25.939], [1.622, 4.222, 25.954], [-2.968, 3.394, 27.177], [0.791, 8.81, 27.193], [0.368, 5.884, 27.244], [-0.036, 2.973, 27.226], [-5.896, 3.81, 27.234], [-2.144, 9.239, 27.183], [-2.561, 6.308, 27.241], [3.722, 8.394, 27.194], [-5.051, 9.645, 27.197], [-5.465, 6.723, 27.257]]}, "structure_relaxed_in_r2scan": {"lattice_angstrom": [[4.174, 8.349, 0.0], [-8.349, 4.174, 0.0], [-1.204, -3.235, 45.584]], "species": ["Nb", "Nb", "Nb", "Nb", "Nb", "Nb", "Nb", "Nb", "Nb", "Nb", "N", "N", "N", "N", "N", "N", "N", "N", "N", "N", "N", "N", "N", "Nb", "N", "N", "Nb", "N", "N", "N", "N", "N", "Nb", "Nb", "Nb", "Nb", "Nb", "Nb", "Nb", "Nb", "P", "P", "P", "P", "P", "In", "In", "In", "In", "In", "P", "P", "P", "P", "P", "In", "In", "In", "In", "In", "P", "P", "P", "P", "P", "In", "In", "In", "In", "In", "P", "P", "P", "P", "P", "In", "In", "In", "In", "In", "P", "P", "P", "P", "P", "In", "In", "In", "In", "In", "P", "P", "P", "P", "P", "In", "In", "In", "In", "In", "P", "P", "P", "P", "P", "In", "In", "In", "In", "In", "P", "P", "P", "P", "P", "In", "In", "In", "In", "In", "P", "P", "P", "P", "P", "Nb", "Nb", "Nb", "Nb", "Nb", "Nb", "Nb", "Nb", "N", "N", "N", "N", "N", "Nb", "N", "N", "Nb", "N", "N", "N", "N", "N", "N", "N", "N", "N", "N", "N", "N", "N", "Nb", "Nb", "Nb", "Nb", "Nb", "Nb", "Nb", "Nb", "Nb", "Nb", "Cr", "Cr", "Cr", "Cr", "Cr", "Cr", "Cr", "Cr", "Cr", "Cr", "Cr", "Cr", "Cr", "Cr", "Cr", "Cr", "Cr", "Cr", "Cr", "Cr", "Nb", "Nb", "Nb", "Nb", "Nb", "Nb", "Nb", "Nb", "Nb", "Nb", "N", "N", "N", "N", "N", "N", "N", "N", "N", "N", "N", "N", "N", "N", "N", "N", "N", "N", "N", "N", "Nb", "Nb", "Nb", "Nb", "Nb", "Nb", "Nb", "Nb", "Nb", "Nb", "Cr", "Cr", "Cr", "Cr", "Cr", "Cr", "Cr", "Cr", "Cr", "Cr", "Cr", "Cr", "Cr", "Cr", "Cr", "Cr", "Cr", "Cr", "Cr", "Cr"], "cartesian_positions_angstrom": [[-3.903, 2.481, -16.747], [-0.493, 5.002, -16.705], [-3.43, 5.408, -16.698], [2.854, 7.485, -16.657], [-5.967, 8.713, -16.651], [-0.856, 2.032, -16.664], [-2.979, 8.284, -16.635], [-0.128, 7.862, -16.633], [-2.592, 11.263, -16.614], [-6.38, 5.781, -16.615], [-2.172, 3.684, -16.491], [-1.772, 6.62, -16.47], [-5.087, 4.153, -16.423], [0.744, 3.312, -16.428], [-8.028, 4.534, -16.399], [1.569, 9.171, -16.366], [1.195, 6.244, -16.396], [-4.698, 7.073, -16.412], [-4.266, 9.953, -16.375], [-1.359, 9.564, -16.346], [-3.87, 2.536, -14.553], [-0.526, 4.999, -14.509], [-3.379, 5.4, -14.5], [-2.159, 3.695, -14.382], [2.821, 7.5, -14.342], [-0.895, 2.023, -14.292], [1.529, 9.155, -14.241], [-2.542, 11.306, -14.227], [-0.19, 7.817, -14.23], [-5.946, 8.667, -14.207], [-6.413, 5.755, -14.191], [-2.954, 8.271, -14.184], [-4.662, 7.014, -14.12], [1.105, 6.182, -14.046], [-1.268, 9.585, -14.033], [-4.279, 10.012, -14.087], [-4.974, 4.121, -13.667], [-8.039, 4.543, -13.585], [0.625, 3.357, -13.59], [-1.783, 6.494, -13.488], [-4.337, 2.211, -11.914], [0.167, 5.44, -11.857], [-4.257, 5.974, -11.889], [-4.139, 10.858, -11.76], [0.124, 1.928, -11.608], [-2.029, 6.279, -10.473], [-2.158, 2.104, -10.415], [2.12, 6.295, -10.382], [-2.105, 10.462, -10.284], [-6.153, 6.242, -10.167], [-2.096, 4.202, -8.931], [-2.1, 8.317, -8.895], [2.009, 8.375, -8.893], [-6.197, 8.403, -8.838], [-6.236, 4.146, -8.741], [-0.036, 8.339, -7.38], [-4.122, 4.165, -7.35], [-4.142, 8.345, -7.351], [-0.051, 0.014, -7.395], [0.001, 4.179, -7.436], [-4.168, 2.071, -5.894], [-4.166, 6.258, -5.887], [-4.176, 10.45, -5.905], [-0.009, 2.106, -5.922], [-0.004, 6.247, -5.914], [2.087, 6.262, -4.428], [-2.087, 2.087, -4.428], [-2.087, 6.262, -4.428], [-2.087, 10.436, -4.428], [-6.262, 6.262, -4.428], [2.087, 8.349, -2.952], [-2.087, 4.174, -2.952], [-2.087, 8.349, -2.952], [-6.262, 4.174, -2.952], [2.087, 4.174, -2.952], [-4.174, 8.349, -1.476], [0.0, 0.0, -1.476], [0.0, 4.174, -1.476], [0.0, 8.349, -1.476], [-4.174, 4.174, -1.476], [-4.174, 10.436, 0.0], [0.0, 2.087, 0.0], [0.0, 6.262, 0.0], [-4.174, 2.087, 0.0], [-4.174, 6.262, 0.0], [-2.087, 6.262, 1.476], [-2.087, 10.436, 1.476], [-6.262, 6.262, 1.476], [2.087, 6.262, 1.476], [-2.087, 2.087, 1.476], [-2.087, 8.349, 2.952], [-6.262, 4.174, 2.952], [2.087, 4.174, 2.952], [2.087, 8.349, 2.952], [-2.087, 4.174, 2.952], [0.0, 4.174, 4.428], [0.0, 8.349, 4.428], [-4.174, 4.174, 4.428], [-4.174, 8.349, 4.428], [0.0, 0.0, 4.428], [-0.017, 6.255, 5.896], [-4.162, 2.088, 5.906], [-4.19, 6.264, 5.916], [-4.179, 10.426, 5.889], [0.018, 2.094, 5.924], [-6.258, 6.255, 7.438], [2.077, 6.203, 7.353], [-2.075, 2.131, 7.398], [-2.098, 6.292, 7.384], [-2.092, 10.397, 7.354], [2.057, 8.316, 8.746], [-6.21, 4.103, 8.841], [-2.062, 4.245, 8.897], [-2.121, 8.355, 8.901], [-6.235, 8.35, 8.937], [-4.197, 12.404, 10.173], [0.024, 8.356, 10.291], [-4.143, 4.13, 10.384], [0.015, 4.235, 10.422], [-4.159, 8.28, 10.482], [-0.16, 1.951, 11.616], [-3.757, 2.041, 11.769], [-4.465, 10.508, 11.898], [0.12, 6.414, 11.924], [-4.998, 6.078, 11.867], [-3.946, 8.026, 13.498], [-7.083, 5.618, 13.6], [-1.72, 1.761, 13.594], [2.03, 7.043, 13.679], [-0.854, 7.511, 14.049], [-0.427, 10.522, 14.096], [-4.257, 5.138, 14.055], [-3.424, 10.905, 14.13], [-2.168, 9.198, 14.195], [-5.946, 3.84, 14.22], [3.665, 8.483, 14.203], [-2.623, 6.433, 14.244], [0.868, 8.786, 14.236], [-1.284, 4.715, 14.25], [-0.066, 2.964, 14.305], [-2.939, 3.422, 14.354], [1.605, 4.227, 14.395], [-5.039, 9.621, 14.512], [-5.441, 6.768, 14.522], [0.445, 5.937, 14.565], [-0.876, 7.601, 16.361], [-0.486, 10.507, 16.388], [-3.366, 10.94, 16.424], [-4.197, 5.047, 16.411], [-1.268, 4.673, 16.38], [-1.73, 1.746, 16.415], [-7.127, 5.498, 16.447], [2.062, 7.154, 16.436], [-3.818, 8.013, 16.484], [1.594, 4.238, 16.504], [3.69, 8.446, 16.63], [0.825, 8.835, 16.628], [-2.578, 6.368, 16.648], [-2.156, 9.222, 16.65], [-0.059, 2.924, 16.68], [-5.9, 3.859, 16.667], [-2.954, 3.388, 16.671], [-5.031, 9.672, 16.71], [-5.437, 6.735, 16.72], [0.391, 5.969, 16.76], [-4.208, 5.059, 18.457], [-0.468, 10.496, 18.416], [-0.88, 7.589, 18.436], [-1.3, 4.662, 18.43], [-7.142, 5.486, 18.475], [-3.372, 10.934, 18.448], [-3.791, 8.004, 18.495], [-1.72, 1.737, 18.46], [2.055, 7.179, 18.475], [1.624, 4.238, 18.485], [-2.963, 3.405, 19.71], [0.792, 8.835, 19.704], [0.369, 5.913, 19.733], [-0.046, 2.991, 19.723], [-5.884, 3.821, 19.712], [-2.127, 9.254, 19.709], [-2.545, 6.326, 19.716], [3.718, 8.419, 19.715], [-5.048, 9.674, 19.738], [-5.468, 6.742, 19.738], [-4.219, 5.079, 21.464], [-0.459, 10.503, 21.449], [-0.875, 7.581, 21.458], [-1.293, 4.66, 21.461], [-7.136, 5.497, 21.47], [-3.382, 10.921, 21.461], [-3.803, 7.996, 21.476], [-1.711, 1.735, 21.46], [2.045, 7.164, 21.468], [1.631, 4.241, 21.475], [-2.964, 3.408, 21.77], [0.791, 8.834, 21.767], [0.375, 5.91, 21.792], [-0.043, 2.992, 21.785], [-5.886, 3.822, 21.776], [-2.13, 9.251, 21.772], [-2.545, 6.328, 21.779], [3.718, 8.417, 21.776], [-5.05, 9.671, 21.797], [-5.469, 6.746, 21.799], [-4.216, 5.08, 23.824], [-0.46, 10.502, 23.797], [-0.878, 7.58, 23.806], [-1.296, 4.66, 23.821], [-7.137, 5.493, 23.826], [-3.383, 10.923, 23.82], [-3.796, 7.995, 23.832], [-1.709, 1.734, 23.805], [2.043, 7.167, 23.818], [1.629, 4.24, 23.83], [-2.966, 3.402, 24.122], [0.789, 8.837, 24.124], [0.377, 5.91, 24.137], [-0.043, 2.993, 24.137], [-5.882, 3.82, 24.135], [-2.127, 9.256, 24.129], [-2.544, 6.327, 24.142], [3.716, 8.415, 24.133], [-5.052, 9.668, 24.14], [-5.471, 6.747, 24.15], [-4.218, 5.08, 25.888], [-0.464, 10.506, 25.859], [-0.879, 7.574, 25.865], [-1.292, 4.66, 25.884], [-7.135, 5.494, 25.888], [-3.384, 10.922, 25.884], [-3.798, 7.996, 25.893], [-1.706, 1.736, 25.863], [2.045, 7.161, 25.878], [1.632, 4.241, 25.891], [-2.968, 3.414, 27.104], [0.797, 8.829, 27.113], [0.375, 5.904, 27.17], [-0.023, 2.997, 27.143], [-5.898, 3.832, 27.149], [-2.143, 9.26, 27.122], [-2.552, 6.325, 27.162], [3.726, 8.411, 27.126], [-5.05, 9.66, 27.139], [-5.46, 6.736, 27.182]]}}, {"contact_face": "(001)", "contact_strains_percent": [-1.9, -1.9], "area_angstrom2": 69.7, "formula": "Cr32In32N48Nb48P38", "electron_barrier_eV": 0.32, "hole_barrier_eV": 1.01, "interface_energy_J_per_m2": 0.23, "k_mesh": [4, 4, 1], "largest_force_eV_per_angstrom": 0.244, "relaxation_settled": false, "thickest_mixed_layer_angstrom": 0.0, "contact_atoms": 128, "contact_atoms_over_3.6_angstrom_from_the_semiconductors": 96, "structure_from_the_learned_potential": {"lattice_angstrom": [[8.349, 0.0, 0.0], [0.0, 8.349, 0.0], [-2.464, 3.792, 45.766]], "species": ["Nb", "Nb", "Nb", "Nb", "Nb", "Nb", "Nb", "Nb", "N", "N", "N", "N", "N", "N", "N", "N", "N", "N", "N", "N", "N", "N", "N", "N", "Nb", "Nb", "Nb", "Nb", "Nb", "Nb", "Nb", "Nb", "P", "P", "P", "P", "P", "In", "In", "In", "In", "P", "P", "P", "P", "In", "In", "In", "In", "P", "P", "P", "P", "In", "In", "In", "In", "P", "P", "P", "P", "In", "In", "In", "In", "P", "P", "P", "P", "In", "In", "In", "In", "P", "P", "P", "P", "In", "In", "In", "In", "P", "P", "P", "P", "In", "In", "In", "In", "P", "P", "P", "P", "In", "In", "In", "In", "P", "P", "P", "P", "P", "Nb", "Nb", "Nb", "Nb", "Nb", "Nb", "Nb", "Nb", "N", "N", "N", "N", "N", "N", "N", "N", "N", "N", "N", "N", "N", "N", "N", "N", "Nb", "Nb", "Nb", "Nb", "Nb", "Nb", "Nb", "Nb", "Cr", "Cr", "Cr", "Cr", "Cr", "Cr", "Cr", "Cr", "Cr", "Cr", "Cr", "Cr", "Cr", "Cr", "Cr", "Cr", "Nb", "Nb", "Nb", "Nb", "Nb", "Nb", "Nb", "Nb", "N", "N", "N", "N", "N", "N", "N", "N", "N", "N", "N", "N", "N", "N", "N", "N", "Nb", "Nb", "Nb", "Nb", "Nb", "Nb", "Nb", "Nb", "Cr", "Cr", "Cr", "Cr", "Cr", "Cr", "Cr", "Cr", "Cr", "Cr", "Cr", "Cr", "Cr", "Cr", "Cr", "Cr"], "cartesian_positions_angstrom": [[7.214, 1.496, -16.764], [3.052, 1.507, -16.752], [0.982, 3.595, -16.747], [0.98, 7.756, -16.734], [5.142, 3.594, -16.726], [5.148, 7.769, -16.724], [7.221, 5.679, -16.709], [3.037, 5.677, -16.72], [3.066, 3.59, -16.542], [3.064, 7.768, -16.516], [7.238, 7.759, -16.509], [0.962, 1.495, -16.476], [5.128, 1.508, -16.471], [0.954, 5.678, -16.468], [7.231, 3.59, -16.457], [5.129, 5.68, -16.429], [7.201, 1.466, -14.575], [1.059, 3.581, -14.545], [3.049, 1.532, -14.469], [3.021, 5.677, -14.433], [1.056, 7.767, -14.414], [5.19, 7.782, -14.366], [7.205, 5.687, -14.36], [5.147, 3.599, -14.287], [1.003, 1.5, -14.234], [5.127, 5.675, -14.17], [5.116, 1.531, -14.129], [0.963, 5.675, -14.067], [7.347, 3.492, -13.815], [7.334, 7.834, -13.697], [3.168, 7.766, -13.62], [3.027, 3.596, -13.517], [8.02, 1.532, -12.014], [0.462, 4.409, -11.965], [4.013, 1.498, -11.858], [4.094, 5.947, -11.838], [0.099, 6.571, -11.669], [1.828, 2.204, -10.558], [6.162, 6.237, -10.356], [6.037, 1.947, -10.337], [2.186, 6.449, -10.124], [6.261, 4.096, -8.954], [2.103, 4.198, -8.884], [6.248, 8.27, -8.819], [2.116, 0.232, -8.818], [4.19, 4.165, -7.406], [4.172, 8.379, -7.323], [-0.0, 4.148, -7.417], [0.017, 8.337, -7.366], [4.173, 6.251, -5.924], [4.185, 2.116, -5.891], [-0.002, 6.232, -5.931], [-0.005, 2.083, -5.915], [6.262, 2.087, -4.428], [6.262, 6.262, -4.428], [2.087, 2.087, -4.428], [2.087, 6.262, -4.428], [6.262, 4.174, -2.952], [6.262, 0.0, -2.952], [2.087, 4.174, -2.952], [2.087, 0.0, -2.952], [0.0, 8.349, -1.476], [0.0, 4.174, -1.476], [4.174, 8.349, -1.476], [4.174, 4.174, -1.476], [0.0, 2.087, 0.0], [0.0, 6.262, 0.0], [4.174, 2.087, 0.0], [4.174, 6.262, 0.0], [2.087, 6.262, 1.476], [2.087, 2.087, 1.476], [6.262, 6.262, 1.476], [6.262, 2.087, 1.476], [2.087, 0.0, 2.952], [2.087, 4.174, 2.952], [6.262, 0.0, 2.952], [6.262, 4.174, 2.952], [4.174, 4.174, 4.428], [4.174, 8.349, 4.428], [0.0, 4.174, 4.428], [0.0, 0.0, 4.428], [4.185, 6.264, 5.923], [4.202, 2.089, 5.932], [-0.029, 6.251, 5.889], [0.004, 2.093, 5.914], [6.289, 2.092, 7.416], [6.272, 6.246, 7.404], [2.097, 2.068, 7.368], [2.057, 6.268, 7.321], [1.847, 8.32, 8.821], [2.164, 4.191, 8.814], [6.239, 8.334, 8.877], [6.338, 4.179, 8.956], [3.985, 8.251, 10.113], [0.142, 4.398, 10.334], [4.192, 4.278, 10.354], [8.219, 0.256, 10.569], [3.86, 1.99, 11.666], [4.494, 6.35, 11.837], [0.606, 6.422, 11.86], [6.024, 1.636, 11.963], [0.559, 2.422, 12.016], [6.845, 7.412, 13.508], [2.676, 7.27, 13.613], [2.605, 3.106, 13.693], [6.948, 3.092, 13.815], [4.764, 1.124, 14.065], [0.556, 5.318, 14.129], [4.758, 5.307, 14.167], [0.589, 1.085, 14.233], [6.839, 5.294, 14.276], [4.754, 3.234, 14.351], [2.657, 5.249, 14.36], [2.672, 1.031, 14.405], [4.768, 7.417, 14.427], [0.561, 7.389, 14.46], [6.857, 1.026, 14.538], [0.628, 3.237, 14.571], [4.757, 5.309, 16.419], [6.848, 3.208, 16.444], [4.759, 1.137, 16.459], [0.58, 5.311, 16.462], [0.593, 1.128, 16.468], [2.68, 3.201, 16.499], [2.67, 7.375, 16.504], [6.849, 7.373, 16.534], [4.762, 7.401, 16.715], [4.76, 3.217, 16.705], [2.669, 5.291, 16.72], [6.844, 5.297, 16.721], [2.682, 1.11, 16.731], [0.583, 7.387, 16.747], [6.843, 1.107, 16.741], [0.595, 3.226, 16.76], [6.845, 7.383, 18.544], [4.76, 5.299, 18.487], [6.843, 3.216, 18.502], [4.762, 1.129, 18.512], [2.678, 7.384, 18.526], [0.587, 5.3, 18.514], [2.681, 3.214, 18.524], [0.589, 1.127, 18.514], [6.846, 5.295, 19.783], [4.764, 3.214, 19.78], [6.848, 1.126, 19.787], [4.761, 7.382, 19.786], [2.679, 5.297, 19.785], [0.587, 3.211, 19.786], [2.677, 1.123, 19.788], [0.589, 7.384, 19.79], [6.849, 7.384, 21.536], [4.763, 5.296, 21.532], [6.85, 3.21, 21.529], [4.763, 1.123, 21.534], [2.676, 7.384, 21.534], [0.588, 5.296, 21.534], [2.676, 3.21, 21.532], [0.588, 1.123, 21.535], [6.85, 5.296, 21.849], [4.763, 3.209, 21.848], [6.85, 1.122, 21.851], [4.762, 7.383, 21.852], [2.675, 5.296, 21.85], [0.588, 3.209, 21.851], [2.676, 1.122, 21.852], [0.588, 7.383, 21.853], [6.848, 7.386, 23.905], [4.761, 5.298, 23.906], [6.848, 3.211, 23.904], [4.761, 1.124, 23.91], [2.674, 7.386, 23.907], [0.587, 5.298, 23.904], [2.674, 3.211, 23.906], [0.587, 1.124, 23.907], [6.849, 5.299, 24.225], [4.762, 3.212, 24.227], [6.849, 1.124, 24.226], [4.762, 7.386, 24.23], [2.676, 5.299, 24.226], [0.588, 3.211, 24.226], [2.676, 1.124, 24.228], [0.588, 7.386, 24.224], [6.847, 7.387, 25.97], [4.762, 5.299, 25.971], [6.85, 3.209, 25.97], [4.76, 1.122, 25.978], [2.679, 7.39, 25.974], [0.589, 5.298, 25.967], [2.677, 3.208, 25.972], [0.591, 1.126, 25.972], [6.848, 5.295, 27.244], [4.762, 3.204, 27.233], [6.847, 1.123, 27.245], [4.76, 7.39, 27.254], [2.676, 5.298, 27.242], [0.593, 3.208, 27.231], [2.677, 1.125, 27.27], [0.593, 7.39, 27.214]]}, "structure_relaxed_in_r2scan": {"lattice_angstrom": [[8.349, 0.0, 0.0], [0.0, 8.349, 0.0], [-2.989, 3.24, 45.516]], "species": ["Nb", "Nb", "Nb", "Nb", "Nb", "Nb", "Nb", "Nb", "N", "N", "N", "N", "N", "N", "N", "N", "N", "N", "N", "N", "N", "N", "N", "N", "Nb", "Nb", "Nb", "Nb", "Nb", "Nb", "Nb", "Nb", "P", "P", "P", "P", "P", "In", "In", "In", "In", "P", "P", "P", "P", "In", "In", "In", "In", "P", "P", "P", "P", "In", "In", "In", "In", "P", "P", "P", "P", "In", "In", "In", "In", "P", "P", "P", "P", "In", "In", "In", "In", "P", "P", "P", "P", "In", "In", "In", "In", "P", "P", "P", "P", "In", "In", "In", "In", "P", "P", "P", "P", "In", "In", "In", "In", "P", "P", "P", "P", "P", "Nb", "Nb", "Nb", "Nb", "Nb", "Nb", "Nb", "Nb", "N", "N", "N", "N", "N", "N", "N", "N", "N", "N", "N", "N", "N", "N", "N", "N", "Nb", "Nb", "Nb", "Nb", "Nb", "Nb", "Nb", "Nb", "Cr", "Cr", "Cr", "Cr", "Cr", "Cr", "Cr", "Cr", "Cr", "Cr", "Cr", "Cr", "Cr", "Cr", "Cr", "Cr", "Nb", "Nb", "Nb", "Nb", "Nb", "Nb", "Nb", "Nb", "N", "N", "N", "N", "N", "N", "N", "N", "N", "N", "N", "N", "N", "N", "N", "N", "Nb", "Nb", "Nb", "Nb", "Nb", "Nb", "Nb", "Nb", "Cr", "Cr", "Cr", "Cr", "Cr", "Cr", "Cr", "Cr", "Cr", "Cr", "Cr", "Cr", "Cr", "Cr", "Cr", "Cr"], "cartesian_positions_angstrom": [[7.572, 1.698, -16.687], [3.383, 1.709, -16.614], [1.315, 3.792, -16.634], [1.305, 7.96, -16.625], [5.47, 3.783, -16.64], [5.474, 7.974, -16.635], [7.583, 5.88, -16.623], [3.364, 5.869, -16.639], [3.397, 3.786, -16.338], [3.392, 7.969, -16.276], [7.56, 7.957, -16.298], [1.305, 1.7, -16.355], [5.476, 1.705, -16.312], [1.295, 5.877, -16.352], [7.561, 3.793, -16.314], [5.482, 5.877, -16.272], [7.603, 1.686, -14.557], [1.361, 3.771, -14.379], [3.352, 1.718, -14.301], [3.3, 5.851, -14.468], [1.324, 7.979, -14.301], [5.481, 7.974, -14.281], [7.57, 5.887, -14.3], [5.46, 3.798, -14.278], [1.277, 1.713, -13.755], [5.435, 5.881, -14.022], [5.538, 1.708, -13.89], [1.286, 5.839, -13.688], [7.583, 3.74, -13.897], [7.588, 8.01, -13.856], [3.375, 7.958, -13.807], [3.377, 3.798, -13.692], [7.608, 1.723, -12.152], [0.074, 4.634, -11.711], [4.332, 1.816, -11.774], [3.685, 5.997, -12.063], [0.181, 6.828, -11.617], [1.9, 2.152, -10.841], [6.06, 6.193, -10.712], [6.191, 1.991, -10.012], [2.197, 6.38, -9.949], [6.234, 4.255, -8.899], [2.097, 4.059, -8.928], [6.225, 8.116, -8.841], [2.111, 0.279, -8.854], [4.154, 4.164, -7.394], [4.169, 8.373, -7.341], [0.007, 4.164, -7.43], [0.006, 8.32, -7.402], [4.155, 6.255, -5.907], [4.188, 2.107, -5.884], [0.013, 6.238, -5.918], [-0.017, 2.078, -5.926], [6.262, 2.087, -4.428], [6.262, 6.262, -4.428], [2.087, 2.087, -4.428], [2.087, 6.262, -4.428], [6.262, 4.174, -2.952], [6.262, 0.0, -2.952], [2.087, 4.174, -2.952], [2.087, 0.0, -2.952], [0.0, 8.349, -1.476], [0.0, 4.174, -1.476], [4.174, 8.349, -1.476], [4.174, 4.174, -1.476], [0.0, 2.087, 0.0], [0.0, 6.262, 0.0], [4.174, 2.087, 0.0], [4.174, 6.262, 0.0], [2.087, 6.262, 1.476], [2.087, 2.087, 1.476], [6.262, 6.262, 1.476], [6.262, 2.087, 1.476], [2.087, 0.0, 2.952], [2.087, 4.174, 2.952], [6.262, 0.0, 2.952], [6.262, 4.174, 2.952], [4.174, 4.174, 4.428], [4.174, 8.349, 4.428], [0.0, 4.174, 4.428], [0.0, 0.0, 4.428], [4.174, 6.281, 5.912], [4.194, 2.068, 5.916], [-0.028, 6.252, 5.885], [0.001, 2.094, 5.922], [6.268, 2.048, 7.426], [6.266, 6.285, 7.401], [2.107, 2.041, 7.391], [2.052, 6.286, 7.345], [1.797, 8.32, 8.89], [2.267, 4.19, 8.796], [6.346, 8.328, 8.959], [6.197, 4.178, 8.869], [4.032, 8.257, 10.028], [0.082, 4.207, 10.037], [4.201, 4.363, 10.561], [8.239, 0.166, 10.872], [3.648, 1.945, 11.648], [4.446, 6.566, 11.991], [0.283, 6.083, 11.762], [5.839, 2.044, 11.737], [0.403, 2.806, 12.172], [6.655, 7.043, 13.658], [2.501, 7.044, 13.777], [2.45, 2.835, 13.893], [6.723, 2.844, 13.916], [4.629, 0.811, 13.734], [0.405, 4.886, 13.879], [4.578, 4.986, 14.083], [0.397, 0.793, 13.78], [6.666, 4.966, 14.286], [4.575, 2.861, 14.332], [2.478, 4.956, 14.289], [2.478, 0.735, 14.295], [4.604, 7.135, 14.434], [0.391, 7.061, 14.297], [6.692, 0.702, 14.383], [0.424, 2.823, 14.57], [4.579, 4.942, 16.296], [6.664, 2.862, 16.326], [4.578, 0.781, 16.341], [0.401, 4.944, 16.323], [0.407, 0.767, 16.354], [2.499, 2.863, 16.31], [2.487, 7.03, 16.279], [6.668, 7.024, 16.344], [4.584, 7.064, 16.63], [4.581, 2.836, 16.637], [2.476, 4.952, 16.638], [6.678, 4.95, 16.648], [2.496, 0.765, 16.624], [0.4, 7.036, 16.612], [6.664, 0.76, 16.634], [0.404, 2.85, 16.697], [6.665, 7.03, 18.399], [4.575, 4.946, 18.369], [6.657, 2.858, 18.396], [4.576, 0.772, 18.399], [2.492, 7.031, 18.373], [0.405, 4.954, 18.394], [2.5, 2.857, 18.39], [0.408, 0.758, 18.407], [6.664, 4.943, 19.682], [4.578, 2.856, 19.68], [6.664, 0.769, 19.69], [4.577, 7.029, 19.681], [2.49, 4.945, 19.678], [0.403, 2.856, 19.697], [2.491, 0.768, 19.682], [0.404, 7.03, 19.678], [6.66, 7.03, 21.407], [4.578, 4.947, 21.401], [6.67, 2.856, 21.412], [4.576, 0.764, 21.411], [2.493, 7.032, 21.404], [0.401, 4.937, 21.41], [2.484, 2.854, 21.408], [0.403, 0.773, 21.412], [6.662, 4.943, 21.749], [4.576, 2.858, 21.745], [6.665, 0.768, 21.755], [4.576, 7.027, 21.751], [2.492, 4.942, 21.746], [0.403, 2.855, 21.764], [2.489, 0.768, 21.751], [0.403, 7.03, 21.744], [6.663, 7.029, 23.766], [4.577, 4.942, 23.759], [6.664, 2.856, 23.772], [4.574, 0.768, 23.778], [2.49, 7.032, 23.771], [0.402, 4.941, 23.776], [2.489, 2.853, 23.776], [0.405, 0.769, 23.77], [6.659, 4.943, 24.109], [4.577, 2.86, 24.113], [6.668, 0.767, 24.111], [4.577, 7.024, 24.112], [2.495, 4.943, 24.112], [0.402, 2.851, 24.119], [2.486, 0.767, 24.12], [0.401, 7.033, 24.112], [6.663, 7.029, 25.832], [4.576, 4.942, 25.827], [6.664, 2.855, 25.838], [4.575, 0.768, 25.844], [2.489, 7.03, 25.84], [0.403, 4.94, 25.842], [2.488, 2.854, 25.844], [0.404, 0.769, 25.838], [6.674, 4.939, 27.11], [4.575, 2.847, 27.134], [6.66, 0.769, 27.117], [4.574, 7.037, 27.128], [2.48, 4.942, 27.13], [0.403, 2.855, 27.144], [2.491, 0.77, 27.153], [0.404, 7.028, 27.122]]}}], "notes_on_the_results": {"notes": ["in cells 1 and 2 the two interfaces together are rich in the semiconductor's anions, as the search could choose among a face's endings and add atoms; a real contact with fewer to draw on could have another barrier", "the relaxation of cell 2 stopped before it had settled, so those values aren't a fully relaxed interface's", "the search could add or remove atoms at the chemical potentials given, as if from a reservoir, and the interface energy includes what that gained; had the two crystals been their only source, with pure elements left over, the same cells would give 2.13 J/m², or less if those elements reacted in turn"]}, "run_times": ["structure search with the learned potential PET-MAD, 3 runs (179 to 245 atoms): 620 to 1,442 s each on 16 vCPUs (AMD EPYC, Intel Xeon).", "r²SCAN relaxation in our DFT code (245 atoms): 439 s on 60 vCPUs (Intel Xeon).", "r²SCAN single point in our DFT code (245 atoms): 1,012 s on 60 vCPUs (AMD EPYC).", "r²SCAN relaxation in our DFT code (198 atoms): 990 s on 16 vCPUs (AMD EPYC).", "r²SCAN single point in our DFT code (198 atoms): 204 s on 60 vCPUs (Intel Xeon)."]}